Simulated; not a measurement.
{"material": "ZrO2 with Mg on 6.25% of the cation sites and Nb on 12.5% of the cation sites, stress-free", "wanted": "its permittivity, stiffness and piezoelectric constants", "series": ["Fluorite oxides with 2 Mg on cation sites and 4 Nb on cation sites, in a cell of 32 formula units, stress-free: the host changes", "ZrO2 with n Mg on cation sites and 2n Nb on cation sites, in a cell of 32 formula units, stress-free: the number n changes", "ZrO2 with 2 X on cation sites and 4 Nb on cation sites, in a cell of 32 formula units, stress-free: the element X changes"], "method": "Plane-wave PAW DFT in our DFT code, at 0 K, in a neutral periodic cell of 32 formula units, Zr26Nb4Mg2O64, with a smooth cutoff centred at 570 eV (510 in HSE06). Structures were searched with the learned potential PET-MAD, and relaxed on the forces of r²SCAN+rVV10. The cations are in one fixed quasi-random arrangement. The search for the tetragonal phase leans against forms in which Hf and Zr lose their eighth bond, so such a form can lie lower. The cell's edges are relaxed and its angles held, but for the monoclinic one. Values in r²SCAN, PBEsol, LDA and HSE06 are each relaxed again in that functional, on its own lattice. Gaps are between the last filled and the first empty level on four k-points that include Γ, after a search for lower electronic states. Optical permittivities and Born charges are by perturbation theory, on k-points that our DFT code refines. The ions' harmonic response, the stiffness and the Berry phases are by finite differences on the k-point (¼, ¼, ¼), and in HSE06 on those four points.", "definitions": "Permittivities are relative and at fixed strain, stiffnesses are at fixed field, and piezoelectric constants are the proper ones. All are those of one domain, with no part from moving walls, hopping defects or a change of phase. Axes 1, 2 and 3 are x, y and z, which lie along or near each cell's a, b and c. In the polar phase a is the long axis, and c points along the polarisation as counted from the fluorite structure. The tetragonal phase has a cell like the fluorite's, and its fourfold axis is that of its largest shift, which is usually a. d33f is along c, with the plane across it clamped. A mean is a third of the trace. The effective polar frequency is that at which one vibration with all the Born charges' strength would give the ions' part of the permittivity. The shifts are means along axis 3, for a field or a strain along it, and linearity is tested only there. Coordinations are Hoppe's effective ones.", "known_errors": ["Mean errors of r²SCAN+rVV10 against measurements at room temperature, with marks that were set beforehand: monoclinic and polar fluorites' static permittivity, 17% on 4 values (mark 25%); bulk yttria-stabilised zirconia's static permittivity, 21% on 4 values (mark 20%) and 44% on 1 change with doping, which misses; doped tetragonal and cubic films' static permittivity, 41% on 6 values (mark 25%), which misses; yttria-stabilised zirconia's optical permittivity, 9% on 1 value (mark 10%).", "For HfO2 and its alloys alone, the sizes were off by these amounts: static permittivity −31 to +145% (8 values).", "For ZrO2 and its alloys alone, the sizes were off by these amounts: static permittivity −11 to +27% (6 values); optical permittivity +9% (1 value).", "Laboratories differ by up to about half on these permittivities. Stiffnesses, piezoelectric constants, strained films and uncompensated vacancies weren't checked against measurements.", "Against denser k-meshes, in one or two doped cells, the semilocal permittivities, stiffnesses and e33 moved by 0.2% at most, and the shears' e by under 2%, but the one k-point splits tetragonal HfO2's two equal principal values by up to 6%.", "In 16 polar cells VASP, along our DFT code's patterns of shifts, differed on average by 2.9% in the ions' part of ε33, 3.7% in e33 and 0.6% in C33.", "In 3 doped hafnias, the standard deviation between two or three quasi-random arrangements was 0 to 2% in the monoclinic phase's mean static permittivity, 1 to 5% in the polar one's, 18 to 39% in the tetragonal one's and 7 to 43% in e33.", "In 5 doped zirconias, the standard deviation between two or three quasi-random arrangements was 0 to 1% in the monoclinic phase's mean static permittivity, 1 to 10% in the polar one's, 2 to 7% in the tetragonal one's and 3 to 32% in e33."], "doubts": ["Some of these results are doubtful; see the notes after them."], "phases": {"polar orthorhombic (Pca2₁)": {"mean_static_permittivity": {"r²SCAN+rVV10": 27.1, "r²SCAN": 28.3, "PBEsol": 28.3, "LDA": 26.3, "HSE06": 27.5}, "static_permittivity_11_22_33": {"r²SCAN+rVV10": [22.7, 29.0, 29.6], "r²SCAN": [23.1, 30.5, 31.3], "PBEsol": [24.1, 30.9, 30.0], "LDA": [22.5, 28.6, 27.7], "HSE06": [22.3, 29.6, 30.5]}, "mean_optical_permittivity": {"r²SCAN+rVV10": 5.15, "r²SCAN": 5.12, "PBEsol": 5.62, "LDA": 5.62, "HSE06": 4.74}, "e33_C_per_m2": {"r²SCAN+rVV10": -1.78, "r²SCAN": -1.7, "PBEsol": -1.63, "LDA": -1.82, "HSE06": -1.66}, "e31_C_per_m2": {"r²SCAN+rVV10": -2.4, "r²SCAN": -2.92, "PBEsol": -2.16, "LDA": -1.58, "HSE06": -3.12}, "e32_C_per_m2": {"r²SCAN+rVV10": -2.14, "r²SCAN": -2.21, "PBEsol": -1.97, "LDA": -1.85, "HSE06": -2.13}, "e15_C_per_m2": {"r²SCAN+rVV10": -0.31, "r²SCAN": -0.4, "PBEsol": -0.29, "LDA": -0.19, "HSE06": -0.46}, "e24_C_per_m2": {"r²SCAN+rVV10": 0.79, "r²SCAN": 0.79, "PBEsol": 0.83, "LDA": 0.84, "HSE06": 0.69}, "d33_pm_per_V": {"r²SCAN+rVV10": -2.5, "r²SCAN": -2.0, "PBEsol": -2.3, "LDA": -3.4, "HSE06": -1.9}, "d31_pm_per_V": {"r²SCAN+rVV10": -5.4, "r²SCAN": -8.4, "PBEsol": -4.8, "LDA": -2.0, "HSE06": -10.0}, "d32_pm_per_V": {"r²SCAN+rVV10": -3.2, "r²SCAN": -3.0, "PBEsol": -3.1, "LDA": -3.0, "HSE06": -2.4}, "d15_pm_per_V": {"r²SCAN+rVV10": -4.0, "r²SCAN": -5.8, "PBEsol": -4.0, "LDA": -2.3, "HSE06": -6.9}, "d24_pm_per_V": {"r²SCAN+rVV10": 9.9, "r²SCAN": 10.2, "PBEsol": 11.2, "LDA": 10.7, "HSE06": 8.6}, "d33f_pm_per_V": {"r²SCAN+rVV10": -4.91, "r²SCAN": -4.66, "PBEsol": -4.64, "LDA": -5.03, "HSE06": -4.41}, "C11_C22_C33_GPa": {"r²SCAN+rVV10": [329, 367, 363], "r²SCAN": [291, 364, 364], "PBEsol": [324, 355, 351], "LDA": [371, 375, 362], "HSE06": [276, 377, 376]}, "C23_C13_C12_GPa": {"r²SCAN+rVV10": [117, 89, 124], "r²SCAN": [116, 76, 107], "PBEsol": [117, 94, 125], "LDA": [125, 113, 150], "HSE06": [118, 68, 102]}, "C44_C55_C66_GPa": {"r²SCAN+rVV10": [80, 78, 115], "r²SCAN": [78, 70, 108], "PBEsol": [74, 74, 110], "LDA": [79, 84, 120], "HSE06": [81, 66, 108]}, "Hill_bulk_and_shear_moduli_GPa": {"r²SCAN+rVV10": [190, 101], "r²SCAN": [178, 96], "PBEsol": [189, 96], "LDA": [209, 103], "HSE06": [175, 97]}, "gap_eV": {"r²SCAN+rVV10": 3.36, "r²SCAN": 3.39, "PBEsol": 2.97, "LDA": 2.95, "HSE06": 4.59}, "lattice_constants_A": {"r²SCAN+rVV10": [5.255, 5.027, 5.061], "r²SCAN": [5.275, 5.039, 5.076], "PBEsol": [5.242, 5.02, 5.051], "LDA": [5.194, 4.984, 5.009], "HSE06": [5.262, 5.024, 5.062]}, "what_explains_them_in_r²SCAN+rVV10": {"volume_per_cation_site_A3": 33.43, "density_g_per_cm3": 5.924, "by_element": {"Nb": {"coordination": 6.3, "bond_A": 2.037, "bader_charge_e": 2.87, "mean_born_charge_e": 6.21, "shift_against_O_pm_per_MV_per_cm": 0.98, "shift_against_O_pm_per_percent_of_strain": -1.16}, "Zr": {"coordination": 6.6, "bond_A": 2.139, "bader_charge_e": 2.69, "mean_born_charge_e": 5.4, "shift_against_O_pm_per_MV_per_cm": 1.0, "shift_against_O_pm_per_percent_of_strain": -1.23}, "Mg": {"coordination": 6.2, "bond_A": 2.151, "bader_charge_e": 1.78, "mean_born_charge_e": 2.42, "shift_against_O_pm_per_MV_per_cm": 1.1, "shift_against_O_pm_per_percent_of_strain": -1.39}, "O": {"coordination": 3.3, "bond_A": 2.123, "bader_charge_e": -1.33, "mean_born_charge_e": -2.66}}, "largest_shear_stress_that_the_held_shape_leaves_GPa": 0.3, "anions'_mean_polar_shift_A": 0.276, "effective_polar_frequency_per_cm": 296, "ions'_part_of_the_permittivity_33": {"linear": 24.6, "between fields of ±1 MV/cm": 24.6}, "with_the_ions_clamped": {"e33_C_per_m2": 0.63, "C33_GPa": 426}, "ions'_part_of_e33_C_per_m2": {"linear": -2.41, "between strains of ±0.5%": -2.41}}}, "tetragonal (P4₂/nmc)": {"mean_static_permittivity": {"r²SCAN+rVV10": 54.6, "r²SCAN": 63.9, "PBEsol": 55.6, "LDA": 48.2, "HSE06": 46.4}, "static_permittivity's_principal_values": {"r²SCAN+rVV10": [18.7, 65.5, 79.5], "r²SCAN": [18.7, 78.3, 94.8], "PBEsol": [20.3, 66.1, 80.3], "LDA": [20.3, 57.3, 67.0], "HSE06": [18.3, 48.4, 72.5]}, "mean_optical_permittivity": {"r²SCAN+rVV10": 5.16, "r²SCAN": 5.12, "PBEsol": 5.65, "LDA": 5.68, "HSE06": 4.68}, "Hill_bulk_and_shear_moduli_GPa": {"r²SCAN+rVV10": [183, 58]}, "gap_eV": {"r²SCAN+rVV10": 3.4, "r²SCAN": 3.45, "PBEsol": 2.98, "LDA": 3.03, "HSE06": 4.85}, "lattice_constants_A": {"r²SCAN+rVV10": [5.209, 5.054, 5.064], "r²SCAN": [5.235, 5.065, 5.076], "PBEsol": [5.187, 5.044, 5.056], "LDA": [5.114, 5.008, 5.013], "HSE06": [5.285, 5.054, 5.074]}, "share_of_Hf_and_Zr_with_eight_bonds_of_those_that_vacancies_allow": {"r²SCAN+rVV10": 0.88, "r²SCAN": 0.88, "PBEsol": 0.81, "LDA": 0.92, "HSE06": 0.42}, "what_explains_them_in_r²SCAN+rVV10": {"volume_per_cation_site_A3": 33.33, "density_g_per_cm3": 5.941, "by_element": {"Nb": {"coordination": 5.4, "bond_A": 1.99, "bader_charge_e": 2.87, "mean_born_charge_e": 6.31, "shift_against_O_pm_per_MV_per_cm": 3.65}, "Zr": {"coordination": 6.5, "bond_A": 2.144, "bader_charge_e": 2.69, "mean_born_charge_e": 5.44, "shift_against_O_pm_per_MV_per_cm": 2.88}, "Mg": {"coordination": 5.0, "bond_A": 2.075, "bader_charge_e": 1.77, "mean_born_charge_e": 2.35, "shift_against_O_pm_per_MV_per_cm": 2.78}, "O": {"coordination": 3.1, "bond_A": 2.117, "bader_charge_e": -1.33, "mean_born_charge_e": -2.68}}, "largest_shear_stress_that_the_held_shape_leaves_GPa": 0.5, "anions'_mean_tetragonal_shift_along_a_b_c_A": [0.3, 0.01, 0.03], "effective_polar_frequency_per_cm": 198, "ions'_part_of_the_permittivity_33": {"linear": 73.8, "between fields of ±1 MV/cm": 73.0}}}, "monoclinic (P2₁/c)": {"mean_static_permittivity": {"r²SCAN+rVV10": 21.0, "r²SCAN": 21.4, "PBEsol": 21.9, "LDA": 20.6, "HSE06": 20.7}, "static_permittivity's_principal_values": {"r²SCAN+rVV10": [17.1, 22.0, 24.0], "r²SCAN": [17.5, 22.3, 24.5], "PBEsol": [17.9, 22.7, 25.1], "LDA": [16.9, 21.5, 23.6], "HSE06": [17.2, 21.4, 23.5]}, "mean_optical_permittivity": {"r²SCAN+rVV10": 4.98, "r²SCAN": 4.94, "PBEsol": 5.41, "LDA": 5.41, "HSE06": 4.58}, "Hill_bulk_and_shear_moduli_GPa": {"r²SCAN+rVV10": [165, 90]}, "gap_eV": {"r²SCAN+rVV10": 3.52, "r²SCAN": 3.49, "PBEsol": 3.05, "LDA": 3.08, "HSE06": 4.65}, "lattice_constants_A": {"r²SCAN+rVV10": [5.265, 5.094, 5.202], "r²SCAN": [5.305, 5.119, 5.196], "PBEsol": [5.27, 5.096, 5.184], "LDA": [5.214, 5.051, 5.153], "HSE06": [5.299, 5.115, 5.17]}, "what_explains_them_in_r²SCAN+rVV10": {"angles_deg": [90.0, 90.0, 99.1], "volume_per_cation_site_A3": 34.43, "density_g_per_cm3": 5.751, "by_element": {"Nb": {"coordination": 6.1, "bond_A": 2.028, "bader_charge_e": 2.86, "mean_born_charge_e": 6.16, "shift_against_O_pm_per_MV_per_cm": 0.62}, "Zr": {"coordination": 6.7, "bond_A": 2.137, "bader_charge_e": 2.68, "mean_born_charge_e": 5.33, "shift_against_O_pm_per_MV_per_cm": 0.59}, "Mg": {"coordination": 6.4, "bond_A": 2.158, "bader_charge_e": 1.78, "mean_born_charge_e": 2.43, "shift_against_O_pm_per_MV_per_cm": 0.81}, "O": {"coordination": 3.4, "bond_A": 2.123, "bader_charge_e": -1.32, "mean_born_charge_e": -2.63}}, "largest_shear_stress_that_the_held_shape_leaves_GPa": 0.2, "effective_polar_frequency_per_cm": 342, "ions'_part_of_the_permittivity_33": {"linear": 17.1, "between fields of ±1 MV/cm": 17.1}}}}, "changes": {"from": "ZrO2, stress-free", "the polar phase's mean static permittivity": {"r²SCAN+rVV10": 2.1, "r²SCAN": 2.5, "PBEsol": 1.9, "LDA": 1.8, "HSE06": 2.7, "methods_agree_on_the_sign": "yes"}, "the polar phase's e33, in C/m²": {"r²SCAN+rVV10": -0.12, "r²SCAN": -0.22, "PBEsol": -0.07, "LDA": -0.04, "HSE06": -0.25, "methods_agree_on_the_sign": "yes"}, "the polar phase's d33 with its plane clamped, in pm/V": {"r²SCAN+rVV10": -0.48, "r²SCAN": -0.76, "PBEsol": -0.35, "LDA": -0.27, "HSE06": -0.85, "methods_agree_on_the_sign": "yes"}, "the tetragonal phase's mean static permittivity": {"r²SCAN+rVV10": 5.9, "r²SCAN": 7.1, "PBEsol": 4.1, "LDA": 8.0, "HSE06": -5.9, "methods_agree_on_the_sign": "no"}, "the monoclinic phase's mean static permittivity": {"r²SCAN+rVV10": 1.2, "r²SCAN": 1.3, "PBEsol": 1.3, "LDA": 1.1, "HSE06": 1.5, "methods_agree_on_the_sign": "yes"}}, "r²SCAN+rVV10_structure_of_the_polar_phase": {"cell_A": [[10.51, 0.0, 0.0], [0.0, 10.055, 0.0], [0.0, 0.0, 10.122]], "fractional_positions": {"Nb": "0.9823 0.9916 0.9981; 0.4850 0.4912 0.5047; 0.5187 0.2565 0.2499; 0.2692 0.4968 0.7547", "Zr": "0.9832 0.9938 0.5006; 0.0085 0.7563 0.7498; 0.0177 0.7580 0.2501; 0.9813 0.4926 0.9969; 0.9813 0.4936 0.5051; 0.0127 0.2629 0.7531; 0.0140 0.2622 0.2545; 0.7593 0.9873 0.7513; 0.7644 0.9921 0.2450; 0.7244 0.7469 0.9831; 0.7362 0.7582 0.4990; 0.7673 0.4945 0.2495; 0.7364 0.2631 0.9958; 0.7349 0.2627 0.5059; 0.4863 0.9859 0.9982; 0.4866 0.9846 0.5101; 0.5175 0.7591 0.2541; 0.4883 0.4939 0.9942; 0.5174 0.2583 0.7489; 0.2662 0.9897 0.7522; 0.2649 0.9928 0.2508; 0.2369 0.7587 0.0046; 0.2365 0.7617 0.5049; 0.2668 0.4907 0.2509; 0.2366 0.2550 0.9978; 0.2340 0.2596 0.5028", "Mg": "0.7657 0.4988 0.7411; 0.5193 0.7507 0.7422", "O": "0.8637 0.8571 0.8762; 0.8831 0.8569 0.6242; 0.8656 0.8564 0.3713; 0.8954 0.8676 0.1217; 0.9321 0.5932 0.8238; 0.8176 0.5939 0.5642; 0.9380 0.5894 0.3190; 0.8191 0.5929 0.0753; 0.8732 0.3502 0.8784; 0.8826 0.3551 0.6252; 0.8645 0.3579 0.3760; 0.8855 0.3550 0.1265; 0.9368 0.0847 0.8257; 0.8159 0.0911 0.5698; 0.9315 0.0926 0.3191; 0.8171 0.0867 0.0605; 0.6149 0.8991 0.8732; 0.6331 0.8874 0.6228; 0.6162 0.9010 0.3729; 0.6350 0.8892 0.1237; 0.6708 0.6498 0.8264; 0.5592 0.6500 0.5529; 0.6855 0.6624 0.3179; 0.5626 0.6555 0.0783; 0.6089 0.3831 0.8790; 0.6260 0.4016 0.6195; 0.6062 0.3929 0.3746; 0.6363 0.3925 0.1279; 0.6855 0.1602 0.8177; 0.5693 0.1580 0.5713; 0.6832 0.1688 0.3130; 0.5659 0.1582 0.0818; 0.3562 0.8628 0.8824; 0.3813 0.8517 0.6292; 0.3685 0.8626 0.3779; 0.3840 0.8537 0.1289; 0.4225 0.5857 0.8131; 0.3152 0.5815 0.5705; 0.4349 0.5872 0.3301; 0.3161 0.5856 0.0704; 0.3585 0.3592 0.8708; 0.3848 0.3617 0.6248; 0.3704 0.3532 0.3750; 0.3940 0.3517 0.1263; 0.4316 0.0953 0.8247; 0.3201 0.0925 0.5717; 0.4385 0.1026 0.3170; 0.3153 0.0902 0.0725; 0.1065 0.8905 0.8806; 0.1327 0.8977 0.6272; 0.1174 0.8946 0.3763; 0.1353 0.8982 0.1239; 0.1857 0.6549 0.8128; 0.0683 0.6630 0.5682; 0.1899 0.6630 0.3173; 0.0692 0.6591 0.0703; 0.1221 0.4021 0.8730; 0.1381 0.3980 0.6306; 0.1173 0.3965 0.3776; 0.1372 0.3845 0.1253; 0.1809 0.1600 0.8210; 0.0659 0.1636 0.5686; 0.1837 0.1609 0.3204; 0.0607 0.1484 0.0655"}}, "notes_on_the_results": {"doubts": ["In HSE06 the tetragonal cell has distorted with the cell's own period, and only 42% of the Hf and Zr that could have eight bonds keep them. That can halve its permittivity. The other methods are in a less distorted form."]}, "run_times": ["one phase's search with PET-MAD, and its r²SCAN+rVV10 relaxations in our DFT code, 6 runs (96 atoms): 144 to 376 s each on 8 vCPUs (AMD EPYC, Intel Xeon).", "r²SCAN+rVV10 relaxations and responses to fields and strains, for 3 phases, in our DFT code (96 atoms): 2,588 s on 16 vCPUs (AMD EPYC).", "the phases relaxed again in r²SCAN, in our DFT code, with steps from PET-MAD (96 atoms): 129 s on 8 vCPUs (AMD EPYC).", "r²SCAN relaxations and responses to fields and strains, for 3 phases, in our DFT code (96 atoms): 1,476 s on 16 vCPUs (AMD EPYC).", "the phases relaxed again in PBEsol, in our DFT code, with steps from PET-MAD (96 atoms): 151 s on 8 vCPUs (AMD EPYC).", "PBEsol relaxations and responses to fields and strains, for 3 phases, in our DFT code (96 atoms): 1,252 s on 16 vCPUs (AMD EPYC).", "the phases relaxed again in LDA, in our DFT code, with steps from PET-MAD (96 atoms): 125 s on 8 vCPUs (AMD EPYC).", "LDA relaxations and responses to fields and strains, for 3 phases, in our DFT code (96 atoms): 834 s on 16 vCPUs (AMD EPYC).", "HSE06 relaxations and responses to fields and strains, for 3 phases, in our DFT code (96 atoms): 371 s on one H100."]}